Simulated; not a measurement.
{"step": "Al(N(CH3)2)2Cl* → Al(N(CH3)2)2* + Cl*", "face": "θ-CuAl₂(001)", "about": "Part of a network of reactions for the thermal atomic layer deposition of CuAl2 on itself. The slab was cut from the crystal at rev-vdW-DF2's lattice (a = 6.044, c = 4.870 Å), and is 7.1 Å thick, with its lowest 55% of atoms held and Al outermost. In rev-vdW-DF2 it had the lowest surface energy of 29 endings of 9 low-index faces that aren't polar, each in its smallest cell, at chemical potentials midway between those of the film's equilibria with its two neighbouring solids. In rev-vdW-DF2's tests of this slab with Cl, CO and an adatom, a finer k-mesh than the energies' moved an energy of adsorption by up to 0.07 eV (5.8%), a wider cell (where the site was the same) by 0.02 eV (1.8%), and more held layers by 0.10 eV (8.0%), where the percentages are of those energies' mean size. The film is taken to be this form of the crystal, though it may grow in another, or be amorphous.", "method": "Plane-wave PAW DFT in our DFT code. rev-vdW-DF2 made the structures and vibrations, from starts that learned potentials proposed, and r²SCAN+rVV10, optB88-vdW and RPBE are single points on those structures. optB88-vdW is close kin to rev-vdW-DF2, so their agreement shows little, and RPBE has no dispersion, so it binds large fragments too weakly. A star marks what is adsorbed. Each fragment is alone in its cell on a clean face, where a film that grows is crowded and rough. Energies are electronic, with no zero-point energy unless they say so. The slab is Al64Cu24, with its lowest 48 atoms held, in a cell of 1.46 nm² by 27.5 Å, with a dipole correction. Its k-mesh is 3×3 for structures and 3×3 for energies, which are extrapolated from a Gaussian smearing of 0.2 eV. Each energy had a search for lower electronic states. rev-vdW-DF2's also tested for a magnet, and the other methods have spin only where it found one. Wavenumbers are with the slab held still, so by the reduced mass the stretch of a bond to one of its atoms is too low, by up to about half where that atom is much the lighter. Reactants and products are each at their lowest found, and apart, from runs that aren't among those timed here. Free molecules and solids were relaxed in rev-vdW-DF2 too, in cells and meshes of their own, and each method has one cutoff for them and the slab. Atoms count as bonded within 1.22 times the sum of their covalent radii plus 0.1 Å, and hollows of different stacking aren't told apart.", "search": "The learned potential PET-MAD began 18 scans and 40 guesses with the bonds half made, and refined the lowest, which it also tried at 24 other places. Another learned potential climbed from 32 copies of the lowest tops. DFT tried 3 of the lowest paths, and a lower one may exist. Moves between sites and conformers are taken to be faster than the step. One calculator jumped between all these structures, which is the likely cause of any warning on its trajectory's energy.", "known_errors": ["Against 15 barriers of small molecules on Ru, Rh, Ir and NiAl, derived from measurements (three are those of functionals that match molecular beams, one of them RPBE), the mean absolute error was 0.41 eV (46% of the mean size) in rev-vdW-DF2, 0.50 (55%) in r²SCAN+rVV10, 0.35 (39%) in optB88-vdW and 0.16 (18%) in RPBE. On average rev-vdW-DF2 put the 7 from the gas 0.56 eV (77%) too low, the 5 splittings on the surface 0.29 eV (31%) too low and the 3 recombinations 0.28 eV (22%) too high. In rev-vdW-DF2, 29 differences between them of over 0.2 eV (0.87 on average) were 58% off, and 86% had the right sign. So rev-vdW-DF2 missed our pass mark (0.2 eV and 25%, with differences under 50% off and 85% right in sign). RPBE met it. Trends between faces are barely tested. No measured case had a halogen, a precursor or a large ligand, or was on Mo or a silicide.", "In all 26 whole reactions that were checked against tabulated enthalpies (of metal halides, carbonyls and RuO₄), all four methods put the way from the gaseous precursor to the film too far uphill, by a mean 1.6 to 1.9 eV a molecule (47% to 57% of the mean size). Their spread doesn't show this error, and how it's shared among the steps is unknown.", "A random 162 steps were searched again on PET-MAD alone, about three times as hard and from another seed. In rev-vdW-DF2 its top was over 0.1 eV lower (about 14% of a typical barrier) in 24, and that much higher in 11. Only 10 of the lower ones were converged saddles that lead to the products, and those were at most 0.5 eV lower.", "As a test of the program alone, VASP made r²SCAN+rVV10 single points on the same structures for 1099 steps of smaller fragments without spin. Its barriers differed from our DFT code's by a mean 0.004 eV (0.6% of their mean size), and by at most 0.03."], "outcome": "The top is a saddle that was converged on DFT's forces, with a negative curvature along its mode. DFT relaxations from its two sides gave the structures before and after it. Those could stop at 0.05 eV/Å, so either may be a shelf and no true minimum.", "top_above_the_reactants_eV": {"rev-vdW-DF2": 0.86, "r²SCAN+rVV10": 1.11, "optB88-vdW": 0.84, "RPBE": 0.52, "range": "0.59 eV, 71% of their mean size (0.27 eV without RPBE)"}, "top_above_the_free_molecule_eV": {"rev-vdW-DF2": -1.93, "r²SCAN+rVV10": -1.94, "optB88-vdW": -2.05, "RPBE": -0.8, "range": "1.25 eV, 74% of their mean size (0.12 eV without RPBE)", "signs": "agree"}, "reaction_energy_eV": {"rev-vdW-DF2": 0.48, "r²SCAN+rVV10": 0.75, "optB88-vdW": 0.42, "RPBE": 0.29, "range": "0.46 eV, 95% of their mean size (0.33 eV without RPBE)", "signs": "agree"}, "rates": {"about": "By transition-state theory, at kT/h over the highest in free energy of the top and the two sides, with no tunnelling, diffusion or count of equivalent paths. Where two fragments meet, a constant is per site, and is to be multiplied by both coverages. The adsorbate's atoms vibrate harmonically on a rigid slab, with imaginary modes and those under 50 cm⁻¹ raised to that, which understates the entropy of what is loosely bound.", "°C": [200, 300, 400], "forward": {"rev-vdW-DF2_zero_point_change_to_the_top_eV": -0.06, "rev-vdW-DF2_prefactor_over_the_top_at_300_°C_per_s": "7.7e+13", "log10_rate_constant_per_s": {"rev-vdW-DF2": [5.2, 6.8, 7.9], "r²SCAN+rVV10": [2.6, 4.7, 6.1], "optB88-vdW": [5.5, 7.0, 8.1], "RPBE": [8.9, 9.8, 10.5], "range": [6.3, 5.1, 4.4], "range_without_RPBE": [2.9, 2.3, 2.0]}}, "backward": {"rev-vdW-DF2_zero_point_change_to_the_top_eV": -0.01, "rev-vdW-DF2_prefactor_over_the_top_at_300_°C_per_s": "1.7e+13", "log10_rate_constant_per_s": {"rev-vdW-DF2": [9.2, 9.9, 10.5], "r²SCAN+rVV10": [9.4, 10.1, 10.6], "optB88-vdW": [8.8, 9.6, 10.2], "RPBE": [10.9, 11.3, 11.6], "range": [2.1, 1.7, 1.4], "range_without_RPBE": [0.6, 0.5, 0.4]}}, "from_the_gas": {"about": "Of an ideal gas that is trapped at every collision, and then either leaves or takes this step, on 15 sites a nm².", "collisions_per_site_and_s_at_10_Pa": [6600.0, 6000.0, 5500.0], "log10_chance_per_collision": {"rev-vdW-DF2": [0.0, 0.0, 0.0], "r²SCAN+rVV10": [0.0, 0.0, 0.0], "optB88-vdW": [0.0, 0.0, 0.0], "RPBE": [0.0, -0.1, -0.4], "range": [0.0, 0.1, 0.4], "range_without_RPBE": [0.0, 0.0, 0.0]}}}, "in_rev-vdW-DF2": {"apart": {"Al(N(CH3)2)2Cl*": "Al to 3 Al; N to 1 Al (×2)", "Al(N(CH3)2)2*": "Al to 4 Al; N to 1 Al (×2)", "Cl*": "Cl to 1 Al"}, "along_the_path": {"before": {"eV_against_the_top_on_the_structures_mesh": -0.09, "parting_Al1–Cl20_Å": 2.38, "bonded": "Al to 2 Al; N to 1 Al; Cl to 1 Al"}, "top": {"eV_against_the_top_on_the_structures_mesh": 0.0, "parting_Al1–Cl20_Å": 3.02, "bonded": "Al to 2 Al; N to 1 Al; Cl to 1 Al"}, "after": {"eV_against_the_top_on_the_structures_mesh": -0.09, "parting_Al1–Cl20_Å": 4.14, "bonded": "Al to 3 Al; N to 1 Al; Cl to 1 Al"}}, "at_the_top": {"bonds_to_the_slab_Å": {"Al1–Al(s)": [2.54, 2.9], "N15–Al(s)": [2.03], "Cl20–Al(s)": [2.27]}, "own_bonds_Å": {"Al1–N6": 1.8, "C2–N6": 1.45, "N6–C7": 1.45, "Al1–N15": 1.97, "C11–N15": 1.49, "N15–C16": 1.48}, "bader_charge_e": -1.33, "bader_charges_e": {"Al1": 1.2, "C2": 0.34, "N6": -1.4, "C7": 0.36, "C11": 0.28, "N15": -1.5, "C16": 0.29, "Cl20": -0.85}, "work_function_eV": {"clean": 4.06, "with_it": 3.84}, "largest_move_of_a_slab_atom_Å": 0.54, "wavenumbers_cm-1": "62i 41 59 68 75 86 98 125 165 176 200 203 218 232 239 252 269 284 290 358 375 454 499 632 874 969 1006 1052 1075 1076 1083 1122 1136 1157 1198 1255 1383 1392 1409 1414 1415 1418 1424 1431 1439 1448 1451 1467 2852 2858 2879 2890 2900 2903 2954 2957 2969 2989 2998 3013", "structure_Å": "Al1 0.00 0.00 2.35; C2 1.15 -2.08 3.85; H3 2.19 -2.12 4.26; H4 1.18 -2.47 2.82; H5 0.53 -2.76 4.46; N6 0.63 -0.72 3.87; C7 0.55 -0.18 5.21; H8 -0.05 -0.84 5.87; H9 0.08 0.81 5.22; H10 1.56 -0.08 5.68; C11 1.26 2.50 2.98; H12 2.13 1.97 2.58; H13 1.25 2.36 4.08; H14 1.36 3.58 2.77; N15 0.00 1.97 2.38; C16 -1.14 2.64 3.05; H17 -2.09 2.30 2.62; H18 -1.07 3.74 2.92; H19 -1.15 2.41 4.13; Cl20 -3.00 -0.28 2.56; Al(s) -0.56 -1.15 0.15; Al(s) 0.15 2.10 0.35; Al(s) -3.56 -0.15 0.37"}}, "notes": ["No barrier was sought between the gas and its adsorbed state."], "run_times": ["a search for a fragment's poses with the learned potential PET-MAD (108 atoms): 555 s on 16 vCPUs (AMD EPYC).", "a search for a step's saddles with the learned potential PET-MAD (108 atoms): 855 s on 16 vCPUs (AMD EPYC).", "rev-vdW-DF2 search for a saddle and its ends in our DFT code, with the learned potential PET-MAD choosing the steps, 2 runs (108 atoms): 660 to 916 s each on 16 vCPUs (AMD EPYC).", "rev-vdW-DF2 relaxation of a slab in our DFT code (88 atoms): 45 s on 16 vCPUs (AMD EPYC).", "rev-vdW-DF2 single point on a slab in our DFT code, with a search for lower electronic states, 3 runs (88 to 108 atoms): 40 to 551 s each on 16 vCPUs (AMD EPYC, Intel Xeon).", "r²SCAN+rVV10 single point on a slab in our DFT code, with a search for lower electronic states, 2 runs (88 to 108 atoms): 124 to 560 s each on 16 vCPUs (AMD EPYC, Intel Xeon).", "optB88-vdW single point on a slab in our DFT code, with a search for lower electronic states, 2 runs (88 to 108 atoms): 56 to 156 s each on 16 vCPUs (AMD EPYC, Intel Xeon).", "RPBE single point on a slab in our DFT code, with a search for lower electronic states, 2 runs (88 to 108 atoms): 32 to 52 s each on 16 vCPUs (AMD EPYC).", "searches for saddles and their ends with a learned potential, and not DFT (108 atoms): 34 s on one shared H100.", "rev-vdW-DF2 force constants of an adsorbate by finite differences in our DFT code, 4 runs (108 atoms): 705 to 1,686 s each on 16 vCPUs (AMD EPYC, Intel Xeon)."]}